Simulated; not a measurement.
{"formula": "CrCl2F", "space_group": "Immm", "property": "band gap", "method": {"name": "HSE06, without phonons or spin–orbit coupling", "program": "dft", "known_error": "In our tests on 44 magnetic insulators of 3d metals, HSE06 missed the measured gap, mostly an edge of absorption, by 0.7 eV on average, and was usually too wide."}, "notes": ["Whether the gap is direct is judged in the zone of the magnetic cell, which is twice as large as the crystal's primitive cell and folds its bands.", "Excitations within a partly filled d shell can absorb light far below this gap.", "The remaining notes are on the crystal's structure and ground state.", "r²SCAN+U+rVV10 can choose the wrong magnetic order, or give one to a crystal that really has none."], "structure": {"cell": {"a": 3.397, "b": 3.817, "c": 11.604}, "sites": [["Cr", "2a", 0, 0, 0], ["Cl", "4j", 0.5, 0, 0.1397], ["F", "2d", 0.5, 0, 0.5]], "relaxed_in": "r²SCAN+U+rVV10 (U = 1 eV on Cr)", "starting_structure": "a calculated one from the Alexandria database"}, "values": {"band_gap_eV": 3.73, "gap_type": "indirect", "least_direct_gap_eV": 3.9, "sizes_of_the_largest_moments_within_atomic_spheres_μB": {"Cr": 2.44}}, "ground_state": {"method": "r²SCAN+U+rVV10", "program": "dft", "energy_above_hull_meV_per_atom": 20, "band_gap_eV": 2.44, "magnetic_order": "antiferromagnetic"}, "run_times": {"this_property": ["HSE06 single point with band energies (8 atoms, 60 k-points, bands at 7 k-points, spin-polarised): 11 s on 16 vCPUs (AMD EPYC)."]}}